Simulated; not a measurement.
{"series": "Ga in place of Zn at the dislocations of ZnSe", "what_changes": "the dislocation", "about": "These values are gathered from the members' own records, and the series may have further members that aren't given here. A pair of members is compared in the methods that have both. The methods disagree on it if two put it in opposite orders, each by more than any stated margin, and it's otherwise too close to tell if one is within that margin. Signs are counted likewise. A percentage is null where the mean size is within the margin. Agreement between methods doesn't show that they're right.", "quantities": [{"quantity": "the binding energy at the best place found, with the Fermi level at mid-gap unless a note says otherwise, in eV (positive for attraction)", "methods_and_checks": ["Plane-wave PAW DFT, on periodic arrays of dislocations 1 to 4 nm apart. r²SCAN relaxed the structures, and the other methods are single points. This kind of calculation missed its small check against measurements. In Si, r²SCAN binds neutral O 44% and neutral B 90% more strongly than measured, and neutral Au 53% more weakly, though measurements average over sites. A weaker check of sites, mostly against images of nitride alloys, passed with 9 of 10: in eight cases in GaN, AlN and diamond (four from one experiment) r²SCAN puts the solute on the observed side of the core, as its size alone would, and in GaN it picks the dislocation that gathers more Al, but not the one that gathers more Mg. Binding energies in other hosts, and the charge levels, are unchecked."], "members": [{"member": "30° Shockley partial (Se core)", "note": "Its charge is +1 at the core and +1 in the perfect crystal. Its record lists doubts."}, {"member": "30° Shockley partial (Zn core)", "note": "Its charge is −1 at the core and +1 in the perfect crystal. Its record lists doubts.", "dielectric-dependent r²SCAN hybrid": 0.01}, {"member": "perfect screw dislocation (glide set)", "note": "Its charge is +1 at the core and +1 in the perfect crystal. Its record lists doubts.", "r²SCAN": 0.26, "HSE06": 0.25, "dielectric-dependent r²SCAN hybrid": 0.27}]}]}